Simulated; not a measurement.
{"material": "amorphous SiO₂/largely crystalline HfO₂ with an oxide layer of Nb, at 10.9×10¹⁴ cations/cm²", "family": "thinner and thicker dipole layers between amorphous silica and largely crystalline hafnia", "design": {"dopant": "Nb", "codopant": null, "share": 50, "cations": 12}, "added_cations_1e14_per_cm2": {"Nb": 10.88}, "method": "Learned potentials made this structure. NEP89 quenched the two films, and PET-MAD relaxed them, and then, with every mass set to 25 u, melted the middle of the stack at 5000 K, held it at 3200 K for 4.5 ps, cooled it to 1400 K in 9 ps and then to 100 K, and relaxed it. r²SCAN at 500 eV (PAW, Γ point, dipole correction) then relaxed it for up to 12 steps, towards 0.12 eV/Å. Atoms tagged 0 stayed where the potentials put them, and those tagged 2 moved as one body. The undoped stacks' and crystalline oxides' values were calculated beforehand in the DFT code, with the same PAW files. A threshold shift is the vacuum step of a blank, which is the same stack with a layer of HfO₂, less this stack's. The blank's layer has as many cations as this one. What HSE06 adds to the blank is taken from a blank with eight. No cell was tested for whether bonds still join the silica to the hafnia.", "check_against_measurements": "At this dose the method failed its check. With La, Al and Y, mean shifts from the blank were 0.37 V off, where predicting no shift gives 0.29, though the three came out in the measured order. From the stack with no layer, which wasn't the check's zero, they were 0.20 V off. The measured values were interpolated or scaled from other doses, and the other elements and quantities are unchecked at this one. No measured shift was compared for Nb.", "limits": "There is no silicon channel, gate metal or fixed charge, and the layer was put at the interface by hand. The potentials have no explicit long-range electrostatics. PET-MAD's energies favour large dipoles more than r²SCAN's do, so it probably exaggerates differences between layers. The slab's free faces can set its gap. The melt's height is fixed by an assumed volume for each oxide, which the added thickness mostly repeats.", "note": "This is one small glass. Its step scatters from glass to glass by 0.6 to 1.2 V, depending on the layer, so only the mean of many is a prediction. A state's shares are as the DFT code divides it among the atoms, and another division would give other shares.", "zero_of_the_shifts": "The blank only adds HfO₂ to HfO₂, which should shift nothing, yet its vacuum step lies 0.41 ± 0.05 V from that of the stack with no layer, for an unknown cause. So the zero of these shifts is unsure by about that much, and those from the blank were mostly more negative than the measured ones.", "threshold_shift_of_all_cells_V": {"mean": -0.447, "standard_error": 0.063, "cells": 127, "mean_from_the_stack_with_no_layer": -0.03}, "r2SCAN": {"vacuum_step_hafnia_less_silica_eV": -1.107, "slab_gap_eV": 3.05, "highest_filled_state_shares": {"Si": 0.0, "O": 0.95, "Hf": 0.04, "Nb": 0.01}, "lowest_empty_state_shares": {"Si": 0.01, "O": 0.3, "Hf": 0.01, "Nb": 0.68}, "threshold_shift_V": -0.864, "largest_force_left_eV_per_angstrom": 0.072, "dopants": {"Nb": {"effective_coordination_number": 4.75, "oxygen_bond_angstrom": 1.917, "share_of_its_oxygens_on_Si": 0.14, "share_of_its_oxygens_on_Hf": 0.55}}, "Si_O_Si_bridges": 45, "oxygens_on_one_Si": 6, "O_O_bonds": 0}, "structure_from_the_learned_potentials": {"cell_angstrom": [10.5, 10.5, 31.0], "elements": "Si O Si O O Si Si O Si O O O O Si O Si O O O O Si O Si O O Si Si Si O O O O Si O O Si O O O Si O O O Si O Si O O O O O O O Si Si O O O O O O O Si Si Si O Si O O Si O O O Hf O O O Hf Hf O Hf O O O O O O O O O O Hf O O O Hf O O O Hf O O O O O Hf O O O Hf O Hf O Hf Hf O Hf O O O O O Hf Hf O Hf Hf O O O Hf O Hf Hf O O Hf O O O Hf O Hf Hf Nb O O O Nb O O Nb O O Nb O O O O O Nb O O O O Nb O O Nb O Nb Nb O O O Nb O O O O O Nb O Nb O O", "tags": "000011000110111111111010000111101010110101001101010011001110000000001100122111212212122122211111112122112221221221221211122211112212211221222111111111111111111111111111111111111111111111", "positions_angstrom": [[4.75, 7.036, 8.442], [2.42, 5.132, 5.696], [0.911, 1.338, 5.961], [9.968, 1.146, 5.192], [8.432, 0.323, 11.791], [7.356, 5.673, 9.136], [4.015, 5.354, 6.073], [6.361, 6.863, 8.652], [9.177, 10.267, 5.625], [10.364, 8.176, 9.757], [5.871, 0.394, 12.16], [8.077, 5.046, 7.794], [2.374, 2.052, 10.831], [4.457, 10.141, 12.415], [6.471, 4.559, 9.927], [0.422, 8.347, 11.308], [3.36, 4.106, 9.665], [8.466, 2.954, 14.009], [4.332, 1.357, 9.081], [2.222, 8.795, 9.04], [1.897, 4.684, 9.199], [4.184, 5.686, 7.682], [3.082, 8.432, 10.364], [8.884, 2.545, 7.906], [4.571, 6.675, 5.285], [6.017, 2.934, 6.048], [1.333, 4.062, 6.289], [7.069, 1.028, 11.275], [1.978, 7.884, 11.429], [5.982, 4.503, 12.631], [3.889, 9.674, 10.979], [9.097, 10.41, 7.265], [1.257, 3.054, 11.501], [2.568, 8.235, 5.304], [3.347, 0.471, 13.242], [8.727, 3.839, 6.933], [0.351, 9.914, 11.724], [6.855, 0.83, 9.66], [7.56, 3.459, 5.844], [8.581, 6.65, 11.809], [10.188, 4.301, 6.296], [7.356, 2.605, 11.471], [1.618, 2.688, 5.455], [0.97, 7.788, 8.657], [1.493, 6.239, 8.887], [9.931, 0.67, 11.28], [4.386, 8.223, 7.381], [0.018, 2.064, 11.857], [6.209, 0.022, 7.3], [9.836, 0.769, 9.678], [0.701, 8.116, 7.123], [10.209, 9.089, 5.104], [0.866, 4.159, 10.358], [3.719, 2.536, 10.048], [6.171, 10.5, 5.67], [0.667, 1.459, 7.56], [8.386, 6.288, 10.233], [4.876, 2.766, 11.133], [4.133, 7.28, 9.91], [5.818, 1.536, 5.209], [7.659, 10.104, 5.095], [1.819, 3.884, 7.811], [4.148, 8.184, 5.759], [5.887, 1.155, 8.41], [1.2, 8.951, 5.818], [4.926, 4.071, 5.656], [9.696, 1.158, 8.151], [5.078, 9.391, 5.169], [1.746, 3.869, 12.838], [6.173, 3.697, 11.259], [1.77, 10.483, 5.83], [5.759, 2.565, 7.619], [1.468, 4.242, 22.216], [4.266, 2.521, 25.481], [0.265, 9.525, 23.893], [6.734, 4.357, 22.209], [1.628, 8.894, 14.366], [1.771, 6.119, 17.99], [6.932, 7.771, 24.378], [8.374, 9.079, 17.829], [4.268, 6.02, 25.48], [3.122, 0.772, 25.903], [8.104, 6.496, 18.164], [5.565, 7.77, 25.851], [0.212, 0.882, 14.512], [0.268, 6.023, 23.892], [5.516, 9.524, 23.894], [3.991, 2.464, 20.236], [0.313, 4.271, 25.848], [8.042, 2.521, 24.089], [8.044, 6.022, 24.088], [10.483, 2.37, 21.823], [4.152, 7.737, 21.622], [6.665, 9.618, 20.225], [4.193, 4.447, 21.767], [5.331, 6.234, 21.862], [2.367, 5.362, 15.913], [1.488, 0.829, 22.269], [8.372, 4.272, 25.9], [0.189, 5.874, 21.696], [5.513, 2.522, 23.894], [3.124, 7.772, 25.902], [3.568, 5.424, 19.04], [8.986, 6.418, 20.664], [0.262, 2.52, 23.89], [9.517, 2.52, 25.477], [3.121, 4.272, 25.905], [0.881, 7.732, 22.154], [5.563, 4.27, 25.85], [9.52, 9.52, 25.481], [6.635, 7.768, 22.311], [9.517, 6.02, 25.478], [0.316, 0.772, 25.85], [7.846, 4.48, 20.388], [1.681, 4.272, 24.377], [2.794, 9.522, 24.09], [0.24, 9.635, 21.757], [5.516, 6.021, 23.893], [5.433, 9.192, 17.517], [6.226, 5.817, 20.056], [1.279, 5.569, 20.006], [8.374, 0.773, 25.905], [4.268, 9.522, 25.479], [6.931, 0.772, 24.379], [9.631, 1.725, 19.872], [5.354, 9.394, 21.676], [3.388, 2.13, 17.134], [2.662, 2.517, 15.302], [2.791, 2.522, 24.092], [2.795, 6.02, 24.091], [5.42, 2.566, 21.766], [5.564, 0.773, 25.852], [1.68, 0.771, 24.376], [3.54, 9.502, 17.975], [9.212, 9.323, 20.462], [8.043, 9.522, 24.097], [1.682, 7.771, 24.376], [8.548, 3.163, 16.738], [8.374, 7.769, 25.904], [0.315, 7.773, 25.849], [6.93, 4.271, 24.376], [9.424, 4.089, 21.653], [7.88, 0.637, 20.517], [2.708, 4.113, 20.467], [9.072, 7.832, 19.233], [6.659, 0.806, 22.216], [8.235, 5.509, 15.422], [5.23, 1.248, 16.767], [7.294, 4.513, 14.032], [9.583, 4.149, 18.881], [6.132, 6.331, 14.348], [1.759, 4.059, 14.782], [7.798, 0.983, 15.794], [9.352, 0.738, 22.108], [6.592, 2.598, 17.045], [6.324, 3.48, 15.386], [1.929, 3.528, 18.098], [7.047, 4.167, 18.293], [7.473, 7.762, 12.324], [4.804, 8.809, 13.302], [0.194, 2.644, 18.573], [2.665, 7.814, 17.753], [2.725, 0.888, 18.537], [9.998, 7.354, 12.148], [8.484, 5.339, 12.721], [5.351, 5.325, 18.319], [4.064, 9.84, 19.939], [5.431, 6.468, 17.063], [9.365, 1.949, 15.316], [4.801, 3.542, 17.556], [8.865, 5.133, 17.119], [6.413, 8.009, 13.876], [0.038, 1.606, 17.085], [4.153, 0.715, 22.012], [0.09, 3.656, 15.284], [7.016, 10.012, 17.044], [6.989, 2.589, 20.446], [0.245, 7.594, 18.769], [7.075, 9.031, 15.283], [0.047, 5.785, 16.979], [7.297, 1.057, 18.276], [1.999, 0.04, 14.573], [2.912, 0.047, 16.252], [2.852, 0.725, 20.589], [1.497, 9.92, 20.263], [1.416, 2.439, 20.309]]}, "structure_after_r2SCAN": {"cell_angstrom": [10.5, 10.5, 31.0], "elements": "Si O Si O O Si Si O Si O O O O Si O Si O O O O Si O Si O O Si Si Si O O O O Si O O Si O O O Si O O O Si O Si O O O O O O O Si Si O O O O O O O Si Si Si O Si O O Si O O O Hf O O O Hf Hf O Hf O O O O O O O O O O Hf O O O Hf O O O Hf O O O O O Hf O O O Hf O Hf O Hf Hf O Hf O O O O O Hf Hf O Hf Hf O O O Hf O Hf Hf O O Hf O O O Hf O Hf Hf Nb O O O Nb O O Nb O O Nb O O O O O Nb O O O O Nb O O Nb O Nb Nb O O O Nb O O O O O Nb O Nb O O", "tags": "000011000110111111111010000111101010110101001101010011001110000000001100122111212212122122211111112122112221221221221211122211112212211221222111111111111111111111111111111111111111111111", "positions_angstrom": [[4.75, 7.036, 8.442], [2.42, 5.132, 5.696], [0.911, 1.338, 5.961], [9.968, 1.146, 5.192], [8.45, 0.301, 11.777], [7.358, 5.669, 9.136], [4.015, 5.354, 6.073], [6.361, 6.863, 8.652], [9.177, 10.267, 5.625], [10.367, 8.169, 9.758], [5.902, 0.36, 12.153], [8.077, 5.046, 7.794], [2.393, 2.021, 10.819], [4.514, 10.066, 12.412], [6.482, 4.561, 9.948], [0.432, 8.308, 11.307], [3.362, 4.091, 9.664], [8.577, 2.847, 14.013], [4.334, 1.339, 9.068], [2.224, 8.793, 9.042], [1.897, 4.674, 9.204], [4.184, 5.686, 7.682], [3.09, 8.422, 10.358], [8.884, 2.545, 7.906], [4.571, 6.675, 5.285], [6.017, 2.934, 6.048], [1.333, 4.062, 6.289], [7.089, 1.006, 11.266], [1.992, 7.864, 11.419], [6.004, 4.434, 12.666], [3.922, 9.646, 10.97], [9.097, 10.41, 7.265], [1.283, 3.018, 11.502], [2.568, 8.235, 5.304], [3.414, 0.378, 13.269], [8.727, 3.839, 6.933], [0.351, 9.873, 11.726], [6.862, 0.832, 9.652], [7.56, 3.459, 5.844], [8.625, 6.572, 11.806], [10.188, 4.301, 6.296], [7.376, 2.584, 11.475], [1.618, 2.688, 5.455], [0.97, 7.788, 8.657], [1.492, 6.234, 8.892], [9.951, 0.641, 11.274], [4.386, 8.223, 7.381], [0.046, 2.026, 11.857], [6.209, 0.022, 7.3], [9.848, 0.759, 9.673], [0.701, 8.116, 7.123], [10.209, 9.089, 5.104], [0.876, 4.13, 10.363], [3.729, 2.52, 10.037], [6.171, 10.5, 5.67], [0.667, 1.459, 7.56], [8.408, 6.268, 10.221], [4.896, 2.748, 11.112], [4.124, 7.257, 9.905], [5.818, 1.536, 5.209], [7.659, 10.104, 5.095], [1.819, 3.884, 7.811], [4.148, 8.184, 5.759], [5.887, 1.155, 8.41], [1.2, 8.951, 5.818], [4.926, 4.071, 5.656], [9.696, 1.158, 8.151], [5.078, 9.391, 5.169], [1.804, 3.796, 12.838], [6.189, 3.676, 11.266], [1.77, 10.483, 5.83], [5.759, 2.565, 7.619], [1.557, 4.087, 22.231], [4.346, 2.37, 25.502], [0.346, 9.374, 23.914], [6.832, 4.206, 22.224], [1.737, 8.762, 14.335], [1.854, 5.976, 18.01], [7.012, 7.62, 24.4], [8.438, 8.946, 17.848], [4.349, 5.869, 25.501], [3.203, 0.621, 25.924], [8.195, 6.359, 18.149], [5.645, 7.619, 25.872], [0.303, 0.745, 14.51], [0.348, 5.872, 23.914], [5.596, 9.373, 23.916], [4.076, 2.304, 20.284], [0.393, 4.12, 25.869], [8.122, 2.37, 24.111], [8.124, 5.87, 24.109], [10.572, 2.214, 21.845], [4.244, 7.567, 21.64], [6.726, 9.494, 20.238], [4.287, 4.303, 21.772], [5.437, 6.077, 21.881], [2.461, 5.212, 15.982], [1.578, 0.674, 22.284], [8.452, 4.12, 25.922], [0.28, 5.715, 21.706], [5.594, 2.371, 23.915], [3.204, 7.621, 25.923], [3.647, 5.255, 19.034], [9.079, 6.254, 20.671], [0.343, 2.369, 23.911], [9.598, 2.369, 25.498], [3.202, 4.121, 25.927], [0.958, 7.578, 22.16], [5.644, 4.119, 25.871], [9.6, 9.369, 25.502], [6.729, 7.621, 22.322], [9.597, 5.869, 25.499], [0.396, 0.621, 25.871], [7.941, 4.322, 20.4], [1.761, 4.12, 24.398], [2.874, 9.371, 24.112], [0.317, 9.474, 21.765], [5.596, 5.87, 23.914], [5.51, 9.069, 17.542], [6.328, 5.663, 20.067], [1.362, 5.413, 20.02], [8.454, 0.622, 25.926], [4.348, 9.371, 25.501], [7.011, 0.62, 24.4], [9.719, 1.564, 19.885], [5.426, 9.23, 21.7], [3.481, 1.989, 17.139], [2.779, 2.392, 15.296], [2.871, 2.371, 24.113], [2.875, 5.869, 24.112], [5.51, 2.416, 21.786], [5.644, 0.622, 25.873], [1.761, 0.62, 24.397], [3.621, 9.352, 18.004], [9.285, 9.168, 20.482], [8.123, 9.371, 24.118], [1.763, 7.62, 24.398], [8.648, 3.004, 16.75], [8.454, 7.618, 25.926], [0.395, 7.622, 25.87], [7.01, 4.12, 24.398], [9.52, 3.927, 21.656], [7.961, 0.488, 20.544], [2.798, 3.957, 20.48], [9.136, 7.682, 19.249], [6.748, 0.663, 22.237], [8.325, 5.362, 15.409], [5.324, 1.103, 16.73], [7.377, 4.39, 14.024], [9.666, 3.992, 18.886], [6.212, 6.214, 14.377], [1.887, 3.947, 14.793], [7.91, 0.837, 15.793], [9.434, 0.59, 22.132], [6.682, 2.454, 17.038], [6.419, 3.334, 15.371], [2.025, 3.341, 18.126], [7.148, 4.035, 18.275], [7.53, 7.676, 12.35], [4.866, 8.71, 13.26], [0.277, 2.477, 18.582], [2.741, 7.668, 17.766], [2.865, 0.748, 18.57], [10.046, 7.274, 12.138], [8.529, 5.238, 12.684], [5.437, 5.181, 18.337], [4.102, 9.639, 19.985], [5.486, 6.32, 17.078], [9.47, 1.821, 15.313], [4.909, 3.372, 17.586], [8.945, 4.983, 17.119], [6.453, 7.892, 13.885], [0.134, 1.434, 17.098], [4.232, 0.553, 22.041], [0.232, 3.498, 15.322], [7.093, 9.879, 17.046], [7.063, 2.442, 20.452], [0.303, 7.447, 18.775], [7.126, 8.906, 15.284], [0.131, 5.611, 17.004], [7.37, 0.93, 18.27], [2.084, -0.093, 14.595], [2.971, -0.098, 16.281], [2.928, 0.567, 20.618], [1.539, 9.791, 20.258], [1.499, 2.284, 20.32]]}, "run_times": ["melt and quench of 2 cells with the learned potential PET-MAD, 64 runs (186 atoms): 3,165 to 6,610 s each on 4 vCPUs (AMD EPYC, Intel Xeon).", "r²SCAN relaxation, 128 runs (186 atoms): 113 to 1,153 s each on 16 vCPUs (AMD EPYC, Intel Xeon).", "HSE06 single point, 4 runs (186 atoms): 591 to 1,228 s each on 16 vCPUs (AMD EPYC, Intel Xeon)."]}